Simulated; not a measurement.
{"formula": "V6CrMn", "space_group": "Amm2", "property": "surface energy and work function", "of": {"face": "(0 1 1)", "terminations": ["2 V, with VMn at 1.24 Å beneath it as cut", "2 V, with VCr at 1.23 Å beneath it as cut"]}, "method": {"name": "r²SCAN on a slab", "program": "dft", "known_error": "In our r²SCAN tests on four faces of Fe and Ni, work functions were 0.25 to 1.0 eV too low, and Fe's mean surface energy matched measurement; other magnets' are untested."}, "notes": ["The slab was started in the crystal's magnetic order, and no other was tried at the face.", "The surface stress is rough: in our test on one face of a metal, it went from 0.8 to 1.9 N/m with the mesh and the thickness.", "The moments are sizes, for each element's outermost atoms, however deep those lie. Each is within a sphere whose radius is about 0.4 of its atom's shortest bond, so a change in that bond at the face changes the value by that alone.", "The slab's two sides differ, so its energy and stress are their means, and any pair of numbers is in the order of the terminations.", "The slab is bare and stoichiometric. A learned potential (PET-OMat) chose its cut and starting positions, from which r²SCAN relaxed it, with its middle held. A reconstruction may have been missed, and no other thickness was tried.", "The remaining notes are on the crystal's structure and ground state.", "r²SCAN puts the magnetic metals Cr, Fe and Co too low in energy beside many of their compounds, so one that has been made can seem unstable, most of all where that element is among its competing phases.", "r²SCAN can give a metal moments that are too large, or that the real one lacks, and can choose the wrong order."], "values": {"mean_surface_energy_J_per_m2": 2.86, "work_function_eV": [3.89, 3.95], "mean_tensile_surface_stress_averaged_over_directions_N_per_m": 0.4, "outer_atoms_move_out_from_slab_middle_A": [{"V": -0.15}, {"V": -0.06}], "moment_within_spheres_of_topmost_atoms_μB": [{"V": 1.81, "Mn": 2.44, "Cr": 1.32}, {"V": 1.68, "Mn": 2.05, "Cr": 2.0}], "their_moment_within_spheres_in_the_crystal_μB": [{"V": {"least": 0.37, "greatest": 0.94}, "Mn": 1.95, "Cr": 1.42}, {"V": {"least": 0.08, "greatest": 0.96}, "Mn": 1.95, "Cr": 1.42}]}, "structure": {"cell": {"a": 4.175, "b": 5.946, "c": 8.347}, "sites": [["V", "2a", 0, 0, 0], ["V", "2b", 0.5, 0, 0.2304], ["V", "4d", 0, 0.2458, 0.7406], ["V", "4e", 0.5, 0.2448, 0.4893], ["Cr", "2a", 0, 0, 0.4893], ["Mn", "2b", 0.5, 0, 0.7401]], "relaxed_in": "r²SCAN", "starting_structure": "a calculated one from the Alexandria database", "slab": {"atoms": 24, "thickness_A": 14.5, "surface_cell": {"a": 4.18, "b": 5.12, "gamma": 90.0}}}, "ground_state": {"method": "r²SCAN", "program": "dft", "energy_above_hull_meV_per_atom": 30, "magnetic_order": "ferrimagnetic"}, "notes_on_the_results": {"notes": ["The cut breaks 56.1 V–V (2.51 to 3.04 Å), 9.3 V–Cr (2.57 to 2.97 Å) and 9.3 V–Mn (2.58 to 2.97 Å) bonds per nm², for the two new faces together.", "Another cut of this face gives 2.68 J/m², as the mean of its two sides."]}, "run_times": {"this_property": ["The learned potential PET-OMat, first guess at the structure, which DFT may not use (8 atoms): 11 s on 4 vCPUs (AMD EPYC).", "The learned potential PET-OMat, screening and relaxations of candidate slabs, 3 runs (at most 96 atoms): from 22 s (1 face) to 2.5 min (12 faces) on 16 vCPUs, summing to 4.0 min.", "r²SCAN relaxation in a fixed cell, 5 runs (24 atoms, spin-polarised, cell with vacuum): from 80 s (63 k-points, 7 steps) to 3.3 min (63 k-points, 6 steps) on 16 vCPUs, summing to 11 min.", "r²SCAN single point, 8 runs (spin-polarised): from 27 s (8 atoms, 1,936 k-points) to 3.3 min (24 atoms, 143 k-points, cell with vacuum) on 16 vCPUs, summing to 12 min.", "Together these used 7.1 vCPU-hours.", "These runs were for 5 cuts of its faces together."]}}